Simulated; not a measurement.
{"formula": "ZnSe", "space_group": "F-43m", "property": "point defect", "of": {"defect": "Co on Zn's site"}, "method": {"name": "r²SCAN supercell at one k-point, searched from several starting structures in PBEsol, corrected for its size, and set against HSE06's band edges, with the energies of the states that are stable or nearly so from a larger supercell of 128 atoms", "program": "VASP 6.6.1, with our DFT code for the band edges and the permittivity, and pydefect 0.10.1 for the correction", "known_error": "Twenty-nine levels of Ti to Cu, nearly all in tetrahedral semiconductors, were 0.2 eV from measured ones on average, but both in gaps of over 3.5 eV were 0.8 too high; formation energies were 0.5 eV off for Schottky and Frenkel pairs, nearly all in halides, and a like calculation of neutral oxygen vacancies was 0.8 eV off; those tests had no larger supercell. This method failed a later check on 3d metals on a host atom's site, though it would have passed without the cases in Ge. It missed 8 of 35 measured levels, and we allowed at most a fifth. With each missed one put at a band edge, it was off by 19% of the gap on average, and a guess of mid-gap by 23%. That leaves out 10 more, which it hadn't been run for. Of the 19 in hosts other than Ge it missed 1, and was off by 10%, against that guess's 24%."}, "notes": ["The remaining notes are on the crystal's structure and ground state.", "The gap in r²SCAN is typically 20 to 30% too narrow, by our tests."], "caution": "Some of these results are doubtful; see the notes after them.", "structure": {"cell": {"a": 5.666}, "sites": [["Zn", "4a", 0, 0, 0], ["Se", "4c", 0.25, 0.25, 0.25]], "relaxed_in": "r²SCAN", "starting_structure": "a measured one from the Crystallography Open Database"}, "values": {"host_band_gap_eV": 2.42, "stable_charges": [0, -1], "further_charges_may_be_stable": true, "transition_levels": [{"charges": "0/-1", "above_valence_band_eV": 2.21, "below_conduction_band_eV": 0.2}], "formation_energy_with_fermi_level_at_valence_band_top_eV": {"0": 0.01, "-1": 2.23}, "formation_energy_with_fermi_level_in_mid_gap_eV": 0.01, "growth_for_these_energies": {"favours_the_defect": "most", "chemical_potentials_from_elements_at_0_K_eV": {"Co": 0.0, "Zn": -1.09}, "in_equilibrium_with": ["solid CoSe (structure by analogy)"]}, "unpaired_electrons": {"0": 3, "-1": 2}, "capture_of_a_carrier": {"charge_before": -1, "captures": "hole", "zero_phonon_line_eV": 2.21, "relaxation_energy_eV": 0.21, "mean_phonon_energy_meV": 21, "huang_rhys_factor": 10.1, "classical_barrier_to_nonradiative_capture_eV": 4.69, "emission_peak_if_radiative_eV": 2.0, "emission_width_at_300_K_eV": 0.25}}, "ground_state": {"method": "r²SCAN", "program": "our DFT code", "energy_above_hull_meV_per_atom": 0, "magnetic_order": "none"}, "notes_on_the_results": {"notes": ["Charges from +3 to −3 were calculated, in a supercell of 54 atoms whose images lie 12.0 Å apart. There, at one mean-value k-point, away from Γ, VASP relaxed 37 defect structures with PBEsol, and then, with r²SCAN, the best at each charge that the defect held. A relaxation stops, often at its first step in the second functional, once it is predicted to gain under 4 meV more in the first or 8 meV in the second, and that gain is counted. One that runs out of steps may have up to 50 meV left. The size correction (after Kumagai and Oba) uses a static permittivity of 9.5.", "Aligned by the mean electrostatic potential, HSE06's valence-band top lies 0.33 eV below r²SCAN's, and its conduction-band bottom 0.22 eV above r²SCAN's, whose gap is 1.86 eV with the supercell's settings. Unless it is said below, a deep level stays put while those edges move, so its depth changes by that edge's shift.", "With r²SCAN, VASP also relaxed the states that are stable or nearly so in a larger supercell, of 128 atoms whose images lie 16.0 Å apart, and corrected them likewise. That changed their energies by 0.00 eV at 0 and +0.03 eV at −1. The results include those changes, while the structures, the relaxation that follows a capture and any other state's energy are the first cell's. Counting from the valence-band top, the first cell alone gave (0/−1) at 2.19 eV.", "No positive state was found to be stable in the gap (though the crossing (+3/0) lies only 0.49 eV inside the valence band).", "At a charge of 0, with three unpaired electrons and 89% of the atoms' spin on one Co, it has 4 Se at 2.43 Å, where Zn had 4 Se at 2.45 Å. At a charge of −1, with two unpaired electrons and 96% of the atoms' spin on one Co, it has 4 Se at 2.39 to 2.44 Å, where Zn had 4 Se at 2.45 Å.", "At a charge of −1 the defect can capture a hole from the valence-band top, which frees 2.21 eV. The atoms then move, by 2.4 amu^½ Å in mass-weighted distance, and give 0.21 eV to phonons, so the emission peaks at 2.00 eV. Of that relaxation, 0.09 eV is the correction for the cell's size, mostly for the ions' polarisation beyond it. The motion and its forces are only those within the cell. By the forces that set off that motion, the phonons' mean energy is 21 meV, and so the Huang–Rhys factor is 10. That makes the band 0.16 eV wide at half its height in the cold, and 0.25 eV at 300 K. The two states' parabolas cross 4.7 eV up, which is the classical barrier to capture without light. Any error in HSE06's gap passes into these energies. Stiff modes rule the phonons' mean energy, so the Huang–Rhys factor is a lower bound. This isn't the light of a transition within Co's own d or f shells, which wasn't calculated. In our tests in GaN, this method's emission peaks were 0.15 to 0.9 eV too low.", "Where Co has a partly filled d or f shell, its levels are less sure, since r²SCAN misplaces such a shell. At a charge of +3 a state with two unpaired electrons lay lowest in PBEsol, but had some of its charge in a band. So the one that was kept, with no unpaired electrons, may be an excited state, and that charge more stable than it seems.", "These numbers aren't settled, and are only for information. With the Fermi level at the valence-band top, the formation energy came out at 1.47 eV at a charge of +3.", "With the Fermi level at the valence-band top, the formation energy is 6.16 eV at a charge of −2 and 10.59 eV at −3. By these runs those charges are never stable, and in a larger cell the defect may not keep them.", "With the Fermi level less than 0.19 eV below the conduction-band bottom its energy is below zero, so it would form until it had pushed the Fermi level back.", "The level (0/−1) lies inside r²SCAN's own conduction band, and would leave the gap if it moved with that edge to HSE06's. Only the nearest neighbours are listed, so longer bonds may be left out. HSE06 often makes so wide a gap too narrow, by a few tenths of an eV or, in the widest, by over 2 eV, so levels may lie further from one edge or both than is given, and one just inside the true gap may be missed. The edges' error also passes into the formation energies of charged states, and of those with a shallow or localised carrier.", "The functionals r²SCAN, HSE06 and DD-RSH-CAM disagree on whether this defect can turn negative (an acceptor level): in r²SCAN it is stable at a charge of 0 and −1; in HSE06 and DD-RSH-CAM at 0. A level counts here however deep it is, and needn't dope the crystal. Further charges may be stable in r²SCAN and HSE06. No level has a value in two of them. These results aren't independent: each hybrid starts from r²SCAN's structures and spins and tries no other charge, and r²SCAN takes HSE06's band edges.", "Across a series of dopants on Zn's site in this crystal, r²SCAN, HSE06 and DD-RSH-CAM mostly agree on the trend of the levels that all three give as values. Among 9 dopants, 42 pairs of those levels have the same charges and lie at least 5% of the gap apart in some functional, and all three put 40 of these pairs in the same order. That leaves out any level that one of them doesn't settle, on which they may agree less. On whether a dopant can turn positive, negative, both or neither anywhere in the gap, they agree for 8 of the 11 whose stable charges all three give."]}, "run_times": {"this_property": ["Our DFT code, r²SCAN single point (2 atoms, 6×6×6 k-mesh): 4 s on 4 vCPUs (Intel Xeon).", "Our DFT code, HSE06 single point (2 atoms, 6×6×6 k-mesh): 4 s on 16 vCPUs (Intel Xeon).", "Our DFT code, r²SCAN single point with band energies (2 atoms, 7×7×7 k-mesh, bands at 4 k-points): 4 s on 4 vCPUs (Intel Xeon).", "Our DFT code, r²SCAN DFPT Γ-point phonons, permittivity and Born charges with their ground state (2 atoms, 7×7×7 k-mesh, 10×10×10 k-mesh for the density and further k-points of its own for the field's response): 21 s on 4 vCPUs (Intel Xeon).", "pydefect, finite-size charge corrections, 45 runs: 1 to 3 s each on 4 vCPUs, summing to 96 s.", "Its runs, timed or not, include those on the perfect crystal, and any on an element, but not those behind its hull of competing phases."]}}